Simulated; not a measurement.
{"formula": "SrCo2F6", "space_group": "P-31m", "property": "band gap and magnetic moments under pressure", "method": {"name": "r²SCAN+U (U = 2.3 eV on Co), from cells of slightly less and more volume with the shape and atoms relaxed, at 0 K", "program": "dft", "known_error": "In our tests of r²SCAN on nine mostly stiff crystals without moments, the gap's dE/d ln V was on average 1.0 eV from the measured one and its dE/dP 7 meV per GPa, though a soft crystal's error per GPa can be many times that, and those tests say nothing of a magnet's slopes."}, "notes": ["The remaining notes are on the crystal's structure and ground state.", "In our tests on five chlorides and bromides, the gap in r²SCAN with a U was up to 1.5 eV too narrow. We have tested no fluoride, whose gap may be several eV too narrow.", "r²SCAN+U can choose the wrong magnetic order, or give one to a crystal that really has none."], "caution": "Some of these results are doubtful; see the notes after them.", "structure": {"cell": {"a": 5.37, "c": 5.166}, "sites": [["Sr", "1a", 0, 0, 0], ["Co", "2d", "1/3", "2/3", 0.5], ["F", "6k", 0.358, 0, 0.2881]], "relaxed_in": "r²SCAN+U (U = 2.3 eV on Co)", "starting_structure": "a calculated one from the Alexandria database"}, "values": {"gap_slope_with_pressure_meV_per_GPa": -10.1, "gap_slope_with_log_volume_eV": 0.75, "least_direct_gap_slope_with_log_volume_eV": 0.75, "log_moment_slope_with_log_volume": 0.0, "hydrostatic_bulk_modulus_GPa": 73.9}, "ground_state": {"method": "r²SCAN+U", "program": "dft", "energy_above_hull_meV_per_atom": 27, "band_gap_eV": 3.97, "magnetic_order": "ferromagnetic", "kind_of_order_is_decided_in_this_method": false}, "notes_on_the_results": {"notes": ["With 2% less and more volume (steps of 0.02 in ln V), and the shape and atoms relaxed, in the same magnetic order, the pressure changes by +1.54 and −1.42 GPa, which is a bulk modulus of 73.9 GPa. Each 1% of volume changes a by 0.22% and c by 0.56%.", "The r²SCAN+U gap changes by −15 meV when squeezed and by +15 meV when stretched, so dE/d ln V is 0.75 eV and dE/dP is −10.1 meV per GPa.", "The gap stays direct, so the least direct gap has nearly the same slope.", "The integral of the spin density's size, which is 0.67 μB per atom, changes by +0.01% when squeezed and by −0.01% when stretched, so d ln m/d ln V is 0.00. The net moment doesn't change.", "A slope of under 1 eV in the volume is within the method's error, so even its sign is unsure.", "The remaining notes are on the crystal's structure and ground state.", "The magnetic order is undecided, since the lowest states are too close to rank with confidence."]}, "run_times": {"this_property": ["r²SCAN+U relaxation in a fixed cell, 5 runs (9 atoms, 7×7×7 k-mesh, spin-polarised): from 8 s (1 step) to 15 s (4 steps) on 16 vCPUs (AMD EPYC), summing to 58 s.", "r²SCAN+U single point with band energies, 3 runs (9 atoms, 7×7×7 k-mesh, bands at 39 k-points, spin-polarised): 16 to 22 s each on 4 vCPUs (AMD EPYC), summing to 59 s.", "Together these used 19 vCPU-minutes."]}}